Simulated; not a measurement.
{"formula": "NiTi2O5", "space_group": "C2/c", "property": "relaxed structure and formation energy", "method": {"name": "r²SCAN+U (U = 2.4 eV on Ni and 1.4 eV on Ti)", "program": "dft", "known_error": "On oxides and halides with a U in our tests, it missed measured formation enthalpies by 0.03 eV per atom and volumes by 1% on average. Its competing phases and elements may have used any of our builds. Put on one zero, their energies agreed within 0.13 meV per atom in nine of ten, but about one magnetic run in fifty ended in another state."}, "notes": ["A learned potential took the relaxation's first steps, and DFT finished it. No distortion of lower symmetry was looked for, except any that an order of spins or orbitals brings, so the crystal may be unstable against one.", "The hull is built from a list of measured and predicted phases of these elements, in the same method. Most of those were relaxed by a learned potential and then loosely by DFT, which in a few left the potential's cell as it was.", "The energies of the metals with a U, and of O₂, F₂ and Cl₂, each have a shift that is fitted to measured formation enthalpies.", "A label such as O1 counts that element's sites, in the structure's order.", "The formation energy is relative to Ni's fitted energy, Ti's fitted energy and O₂'s fitted energy.", "Its gap is called direct or indirect in the zone of the magnetic cell, which is twice as large as the crystal's primitive cell and folds its bands.", "In our tests on oxides of divalent Mn or Ni, the gap in r²SCAN with a U was mostly too narrow, by up to 1.8 eV.", "r²SCAN+U can choose the wrong magnetic order, or give one to a crystal that really has none."], "values": {"formation_energy_eV_per_atom": -2.772, "energy_above_hull_meV_per_atom": 18, "band_gap_eV": 2.77, "gap_is_direct": false, "least_direct_gap_eV": 2.82, "density_g_per_cm3": 4.65, "volume_Å3_per_atom": 10.47, "magnetic_order": "antiferromagnetic", "kind_of_order_is_decided_in_this_method": true, "net_moment_μB_per_formula_unit": 0.0, "dimensions_of_bonding": 3, "is_polar": false, "nearest_neighbours_Å": {"Ti–O": 1.82, "Ni–O": 2.06}, "neighbours": {"Ni": "6 O (4 at 2.06 and 2 at 2.08 Å) [NiO₆ octahedron, angles 80 to 100°]", "Ti": "6 O (5 at 1.82 to 1.99 and 1 at 2.26 Å) [TiO₆ octahedron, uneven bonds, angles 74 to 107°]", "O1": "2 Ti at 1.99 Å and 2 Ni at 2.06 Å", "O2": "3 Ti (1 at 1.94, 1 at 1.98 and 1 at 2.26 Å) and 1 Ni at 2.08 Å", "O3": "2 Ti at 1.82 and 1.94 Å and 1 Ni at 2.06 Å"}, "shortest_distances_of_other_pairs_Å": {"Ti–Ti": 2.86, "Ni–Ti": 2.97, "Ni–Ni": 3.51}, "lowest_mixture_of_other_formulas": [{"formula": "NiTiO3", "space_group": "R-3", "share_of_atoms": 0.625, "formation_energy_eV_per_atom": -2.482, "structure_is_from": "the Materials Project"}, {"formula": "TiO2", "space_group": "I4_1/amd", "share_of_atoms": 0.375, "formation_energy_eV_per_atom": -3.301, "structure_is_from": "the Materials Project"}], "energy_above_that_mixture_meV_per_atom": 18}, "structure": {"cell": {"a": 10.058, "b": 5.075, "c": 7.018, "beta": 110.77}, "sites": [["Ni", "4a", 0, 0, 0], ["Ti", "8f", 0.1339, 0.4853, 0.2213], ["O", "4e", 0, 0.2134, 0.25], ["O", "8f", 0.0857, 0.3525, 0.945], ["O", "8f", 0.1933, 0.1705, 0.6623]], "relaxed_in": "r²SCAN+U (U = 2.4 eV on Ni and 1.4 eV on Ti)", "before_relaxation": {"source": "a calculated one from the Open Quantum Materials Database", "space_group": "C2/c", "cell": {"a": 10.055, "b": 5.06, "c": 7, "beta": 110.66}, "sites": [["Ni", "4a", 0, 0, 0], ["Ti", "8f", 0.1338, 0.4853, 0.2226], ["O", "4e", 0, 0.2106, 0.25], ["O", "8f", 0.0863, 0.3486, 0.9455], ["O", "8f", 0.1913, 0.1689, 0.6588]]}}, "notes_on_the_results": {"notes": ["Through its 6 O, Ni shares edges with 4 Ti, and corners with 2 Ni (Ni–O–Ni 117°) and 6 Ti. Through its 6 O, Ti shares a face with 1 Ti, edges with 2 Ni and 1 Ti, and corners with 3 Ni and 4 Ti (Ti–O–Ti 127 to 128°).", "The TiO₂ in the mixture lies 8 meV per atom below its usual form, which is in space group P4_2/mnm (COD 9001681).", "Another structure of this formula, one built by analogy in space group Cmcm, lies 16 meV per atom above the crystal.", "Occupations of the d shells' natural orbitals, out of 1 for each spin, with U = 2.4 eV on Ni and 1.4 eV on Ti: Ni, majority 1.00 × 2, 0.99 × 3 and minority 0.99 × 3, 0.15, 0.13; Ti, 0.29, 0.28, 0.19, 0.17, 0.15 in both spins."]}, "run_times": {"relaxation_and_ground_state": ["The learned potential PET-OMat, first guess at the structure, which DFT may not use (16 atoms): 18 s on 4 vCPUs (AMD EPYC).", "r²SCAN+U single point, 7 runs (16 atoms): from 9 s (60 k-points, light settings) to 16 s (60 k-points, spin-polarised) on 4 vCPUs (AMD EPYC), summing to 85 s.", "r²SCAN+U single point, 10 runs (spin-polarised): from 5 s (16 atoms, 60 k-points, light settings) to 21 s (32 atoms, 120 k-points) on 16 vCPUs (AMD EPYC), summing to 2.2 min.", "r²SCAN+U relaxation (16 atoms, 60 k-points, spin-polarised, 6 steps): 10 s on 16 vCPUs (AMD EPYC).", "r²SCAN+U single point with band energies, 3 runs (32 atoms, 120 k-points, spin-polarised): from 25 s to 41 s (both of those: bands at 53 k-points) on 16 vCPUs (AMD EPYC), summing to 1.8 min.", "Together these used 74 vCPU-minutes."]}}